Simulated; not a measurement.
{"formula": "BiVO4", "space_group": "Pnna", "property": "orbital make-up of the electronic states", "method": {"name": "r²SCAN, with Löwdin's projections of the states", "program": "our DFT code", "known_error": "In our tests on 61 crystals, our DFT code and VASP agreed within 0.05 eV on a centre and 1 point on a share nine times in ten, but another choice of orbitals often changes a share by 10 to 60% of itself, and typically moves a centre by 0.1 eV, or by 0.3 for an early metal's d and 0.7 for a metal's p."}, "notes": ["Our DFT code projects the states on free atoms' orbitals, made orthogonal by Löwdin's method, and our own script averages over energy, so counts and shares are approximate.", "A shell's centre is the mean energy of the middle 80% of its filled states, over all its element's atoms, and its marks are the means around their 10% and 90% points. Its count includes its share of the bonds, so a formally empty shell has one too.", "What a shell has below the lowest energy that is counted, as in the 2s bands of N, O and F, is left out, so its count can be short.", "Energies are from the valence-band top, and states are counted down to −12 eV, or −17 for Bi 6s. A shell may have gaps between its marks, so its centre is a mean and needn't be a level. Weight in a distant band can pull a mark far out, and the centre too.", "The shares of the highest filled and the lowest empty state are means over any states that are degenerate with them. Those within 0.3 eV can differ, since a flatter band nearby can outweigh that state.", "The rest of the states lies in shells that aren't named, such as most elements' outer s, or in no orbital, as between the atoms. Most metals' empty p shells aren't projected on, so their neighbours' counts and shares take in part of that weight.", "These states are calculated without spin–orbit coupling, which would split Bi 6p."], "structure": {"cell": {"a": 5.753, "b": 11.062, "c": 4.89}, "sites": [["Bi", "4c", 0.25, 0, 0.2215], ["V", "4d", 0.6735, 0.25, 0.25], ["O", "8e", 0.085, 0.1022, 0.9019], ["O", "8e", 0.1484, 0.6969, -0.0092]], "relaxed_in": "r²SCAN", "starting_structure": "a guess, made by putting other elements into a known structure and scaling its cell"}, "values": {"filled_shells": {"Bi 6s": {"electrons_per_atom": 1.7, "centre_eV": -7.94, "lower_mark_eV": -9.9, "upper_mark_eV": -1.1}, "Bi 6p": {"electrons_per_atom": 1.3, "centre_eV": -3.6, "lower_mark_eV": -5.2, "upper_mark_eV": -1.1}, "V 3d": {"electrons_per_atom": 2.9, "centre_eV": -3.51, "lower_mark_eV": -5.0, "upper_mark_eV": -1.7}, "O 2p": {"electrons_per_atom": 4.8, "centre_eV": -2.61, "lower_mark_eV": -4.9, "upper_mark_eV": -0.7}}, "shares_within_0.3_eV_of_the_valence_band_top_percent": {"O 2p": 77, "Bi 6s": 12, "Bi 6p": 7, "V 3d": 2, "the rest": 2}, "shares_within_0.3_eV_of_the_conduction_band_bottom_percent": {"V 3d": 69, "O 2p": 17, "Bi 6p": 9, "the rest": 4}, "shares_of_the_highest_filled_state_percent": {"O 2p": 78, "Bi 6s": 13, "Bi 6p": 7, "V 3d": 1, "the rest": 1}, "shares_of_the_lowest_empty_state_percent": {"V 3d": 67, "O 2p": 15, "Bi 6p": 13, "Bi 6s": 1, "the rest": 4}}, "ground_state": {"method": "r²SCAN", "program": "our DFT code", "energy_above_hull_meV_per_atom": 61, "magnetic_order": "none"}, "notes_on_the_results": {"notes": ["The remaining notes are on the crystal's structure and ground state.", "The crystal lies 61 meV per atom above another structure of this formula, one from the Materials Project in space group I4_1/a.", "Without spin–orbit coupling, a wide gap in r²SCAN of an oxide of Bi is typically within about 10% of the measured edge of absorption."]}, "run_times": {"this_property": ["Our DFT code, r²SCAN single point with density of states (24 atoms, 75 k-points, 600-point k-mesh for the density of states): 37 s on 16 vCPUs (AMD EPYC)."]}}